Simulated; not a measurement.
{"formula": "Sr2GaSiP", "space_group": "P2_1/m", "property": "point defect", "of": {"defect": "Si on P's site"}, "method": {"name": "r²SCAN+rVV10 supercell at one k-point, searched from several starting structures in PBEsol, corrected for its size, and set against HSE06's band edges", "program": "VASP 6.6.1, with our DFT code for the band edges and the permittivity, and pydefect 0.10.1 for the correction"}, "notes": ["Charges from +1 to −1 were calculated, in a supercell of 50 atoms whose images lie 10.9 Å apart. There, at one mean-value k-point, away from Γ, VASP relaxed ten defect structures with PBEsol, and then, with r²SCAN+rVV10, the best at each charge that the defect held. A relaxation stops, often at its first step in the second functional, once it is predicted to gain under 4 meV more in the first or 8 meV in the second, and that gain is counted. One that runs out of steps may have up to 50 meV left. The size correction (after Kumagai and Oba) uses a static permittivity of 17 to 26 by axis."], "caution": "Some of these results are doubtful; see the notes after them.", "structure": {"cell": {"a": 7.446, "b": 4.199, "c": 9.317, "beta": 107.5}, "sites": [["Sr", "2e", 0.1842, 0.25, 0.4029], ["Sr", "2e", 0.231, 0.25, 0.964], ["Ga", "2e", 0.5024, 0.25, 0.7344], ["Si", "2e", 0.68, 0.25, 0.3004], ["P", "2e", 0.823, 0.25, 0.8232]], "relaxed_in": "r²SCAN+rVV10", "starting_structure": "a calculated one from the Alexandria database"}, "values": {"host_band_gap_eV": 0.44, "stable_charges": [1, 0], "further_charges_may_be_stable": true, "transition_levels": [{"charges": "+1/0", "above_valence_band_eV": 0.21, "below_conduction_band_eV": 0.23}], "formation_energy_with_fermi_level_at_valence_band_top_eV": {"+1": 0.82, "0": 1.03, "-1": 1.5}, "formation_energy_with_fermi_level_in_mid_gap_eV": 1.03, "growth_for_these_energies": {"favours_the_defect": "most", "chemical_potentials_from_elements_at_0_K_eV": {"Si": -0.24, "P": -1.78}, "in_equilibrium_with": ["the phases into which the crystal would decompose, in its place", "solid Sr₃P₂ from the Materials Project", "solid SrGaSi from the Materials Project", "solid Sr₂Ga₃Si from OQMD", "solid Sr₄SiP₄ from the Materials Project"]}, "unpaired_electrons": {"+1": 0, "0": 1}}, "ground_state": {"method": "r²SCAN+rVV10", "program": "our DFT code", "energy_above_hull_meV_per_atom": 102, "magnetic_order": "none"}, "notes_on_the_results": {"notes": ["Aligned by the mean electrostatic potential, HSE06's valence-band top lies 0.21 eV below r²SCAN+rVV10's, and its conduction-band bottom 0.11 eV above r²SCAN+rVV10's, whose gap is 0.12 eV with the supercell's settings. Unless it is said below, a deep level stays put while those edges move, so its depth changes by that edge's shift.", "No negative state was found to be stable in the gap (though the crossing (0/−1) lies only 0.02 eV inside the conduction band).", "At a charge of 0, with one unpaired electron and 49% of the atoms' spin on one Si, it has 1 Ga at 2.29 Å and 5 Sr at 3.02 to 3.09 Å, where P had 1 Ga at 2.28 Å and 5 Sr at 2.92 to 3.00 Å. At a charge of +1, it has 1 Ga at 2.36 Å, 1 P at 2.37 Å and 4 Sr at 3.01 to 3.34 Å, where P had 1 Ga at 2.28 Å and 5 Sr at 2.92 to 3.00 Å (of which 1 Sr is now 3.66 Å away), and lies 0.9 Å off the site, and one P atom has moved 0.9 Å towards the defect's site.", "These energies put the crystal 102 meV per atom above its competing phases of other formulas, so it is taken as level with them, which narrows the chemical potentials' range or fixes them.", "Not every starting structure settled in the search for a distortion that traps a hole at a charge of −1, so a lower state at a charge of 0 may have been missed.", "No growth is in equilibrium with so unstable a crystal. Its own atoms' chemical potentials are on average 0.10 eV higher than those that are used, and one element's may be many times that, which would shift the formation energies, but not the levels.", "By a count of its electrons this Si is a single acceptor, with a closed shell at a charge of −1. That misses being stable by no more than this method can err, so it may well be stable. Only the nearest neighbours are listed, so longer bonds may be left out.", "The remaining notes are on the crystal's structure and ground state.", "In r²SCAN+rVV10, a gap as narrow as this crystal's is often half the real one, or less."], "on_the_method": {"known_error": "This sort of defect wasn't checked systematically, but donors' levels deeper than 0.1 eV were 0.4 eV from measured ones on average, and anion vacancies' 0.6 eV; formation energies were 0.5 eV off for Schottky and Frenkel pairs, nearly all in halides, and a like calculation of neutral oxygen vacancies was 0.8 eV off."}}, "run_times": {"this_property": ["Our DFT code, r²SCAN single point, 2 runs (10 atoms): 6 s (36 k-points) and 14 s (144 k-points) on 4 vCPUs (AMD EPYC).", "Our DFT code, r²SCAN single point with band energies (10 atoms, 90 k-points, bands at 157 k-points): 9 s on 16 vCPUs (AMD EPYC).", "Our DFT code, r²SCAN single point with band energies, 2 runs (10 atoms): 15 s (90 k-points, bands at 35 k-points) and 36 s (72 k-points, bands at 4 k-points) on 4 vCPUs.", "Our DFT code, HSE06 single point with band energies, 4 runs (10 atoms, 70 k-points): from 1.9 min (bands at 4 k-points) to 9.0 min (bands at 8 k-points) on 16 vCPUs, summing to 18 min.", "Our DFT code, r²SCAN DFPT Γ-point phonons, permittivity and Born charges with their ground state (10 atoms, 144 k-points, further k-points of its own for the field's response): 3.4 min on 16 vCPUs (AMD EPYC).", "pydefect, finite-size charge corrections, 9 runs: 2 s each on 4 vCPUs (AMD EPYC), summing to 18 s.", "Its runs, timed or not, include those on the perfect crystal, and any on an element, but not those behind its hull of competing phases."]}}